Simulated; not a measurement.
{"formula": "In2TeS2", "space_group": "I4_1md", "property": "band gap under pressure", "method": {"name": "r²SCAN+rVV10, from cells of slightly less and more volume with the shape and atoms relaxed, at 0 K", "program": "dft", "known_error": "In our tests of r²SCAN on nine mostly stiff crystals without moments, the gap's dE/d ln V was on average 1.0 eV from the measured one and its dE/dP 7 meV per GPa, though a soft crystal's error per GPa can be many times that."}, "notes": ["The slopes leave out spin–orbit coupling, which can change them.", "The remaining notes are on the crystal's structure and ground state.", "The gap in r²SCAN+rVV10 is typically 20 to 30% too narrow, by our tests."], "caution": "Some of these results are doubtful; see the notes after them.", "values": {"gap_slope_with_pressure_meV_per_GPa": null, "gap_slope_with_log_volume_eV": null, "least_direct_gap_slope_with_log_volume_eV": -0.41, "hydrostatic_bulk_modulus_GPa": 20.0}, "structure": {"cell": {"a": 7.529, "c": 10.933}, "sites": [["In", "8b", 0, 0.2285, 0], ["Te", "4a", 0, 0, 0.5844], ["S", "8b", 0, 0.2554, 0.2255]], "relaxed_in": "r²SCAN+rVV10", "starting_structure": "a calculated one, made by putting other elements into a structure from the Materials Project or the Crystallography Open Database and relaxing it with the learned potential PET-OMat"}, "ground_state": {"method": "r²SCAN+rVV10", "program": "dft", "energy_above_hull_meV_per_atom": 34, "band_gap_eV": 2.01, "band_gap_with_spin_orbit_eV": 1.92, "magnetic_order": "none"}, "notes_on_the_results": {"notes": ["With 2% less and more volume (steps of 0.02 in ln V), and the shape and atoms relaxed, the pressure changes by +0.42 and −0.38 GPa, which is a bulk modulus of 20.0 GPa. Each 1% of volume changes a by 0.32% and c by 0.36%.", "The r²SCAN+rVV10 gap changes by +21 meV when squeezed and by −31 meV when stretched. Those make no single slope, as the top of the valence bands moves to another k-point when squeezed. The squeezed side alone gives a dE/d ln V of −1.05 eV and the stretched side −1.54, and neither counts as a result.", "The least direct gap changes by +5 meV when squeezed and by −11 meV when stretched, so its dE/d ln V is −0.41 eV and its dE/dP is 20.3 meV per GPa. The two sides differ, so that slope is rough.", "A slope of under 1 eV in the volume is within the method's error, so even its sign is unsure."]}, "run_times": {"this_property": ["r²SCAN+rVV10 relaxation in a fixed cell, 5 runs (10 atoms, 5×5×5 k-mesh): from 9 s (1 step) to 37 s (5 steps) on 16 vCPUs, summing to 2.0 min.", "r²SCAN+rVV10 single point with band energies, 3 runs (10 atoms, 3×3×3 k-mesh, bands at 33 k-points): 30 to 31 s each on 4 vCPUs (Intel Xeon), summing to 91 s.", "Together these used 38 vCPU-minutes."]}}